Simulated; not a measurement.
{"formula": "Sc5SbS4", "space_group": "Immm", "property": "relaxed structure and formation energy", "method": {"name": "r²SCAN", "program": "dft", "known_error": "On compounds other than oxides and halides in our tests, it missed measured formation enthalpies by 0.06 eV per atom and volumes by 1.6% on average. Its competing phases and elements may have used any of our builds. Put on one zero, their energies agreed within 0.13 meV per atom in nine of ten, but about one magnetic run in fifty ended in another state."}, "notes": ["A learned potential took the relaxation's first steps, and DFT finished it. No distortion of lower symmetry was looked for, except any that an order of spins or orbitals brings, so the crystal may be unstable against one.", "The values with spin–orbit coupling rest on a further run, with no atom moved. All the others leave it out.", "The hull is built from a list of measured and predicted phases of these elements, in the same method. Most of those were relaxed by a learned potential and then loosely by DFT, which in a few left the potential's cell as it was.", "In our tests the cohesive energies of 22 transition metals missed by 0.4 eV per atom on average, and a compound carries its elements' errors in proportion.", "The states at the Fermi level are averaged over about 0.1 eV.", "A label such as Sc1 counts that element's sites, in the structure's order.", "The formation energy is relative to hcp Sc (ferromagnetic in r²SCAN, unlike the real metal; the moments lower that metal by about 40 meV per Sc atom), rhombohedral Sb and orthorhombic S₈.", "Our list of phases has no other structure of this formula, so none was compared."], "values": {"formation_energy_eV_per_atom": -1.845, "energy_above_hull_meV_per_atom": 81, "cohesive_energy_eV_per_atom": 5.3, "band_gap_eV": 0.0, "states_at_fermi_level_per_eV_per_atom": 0.5, "unenhanced_sommerfeld_coefficient_mJ_per_K2_per_mol_of_atoms": 1.17, "density_g_per_cm3": 4.1, "volume_Å3_per_atom": 19.25, "magnetic_order": "none", "formation_energy_with_spin_orbit_eV_per_atom": -1.846, "band_gap_with_spin_orbit_eV": 0.0, "states_at_fermi_level_with_spin_orbit_per_eV_per_atom": 0.5, "dimensions_of_bonding": 3, "is_polar": false, "nearest_neighbours_Å": {"Sc–S": 2.57, "Sc–Sb": 2.7}, "neighbours": {"Sc1": "4 S at 2.69 Å and 2 Sb at 2.70 Å", "Sc2": "6 S (2 at 2.60, 2 at 2.64 and 2 at 2.70 Å) and 12 Sc at 3.55 to 3.81 Å [ScS₆ octahedron]", "Sc3": "4 S (2 at 2.57 and 2 at 2.71 Å), 2 Sb at 2.85 Å and 7 Sc (1 at 3.55, 4 at 3.68 and 2 at 3.76 Å)", "Sb": "6 Sc (2 at 2.70 and 4 at 2.85 Å) [octahedron, angles 83 to 97°]", "S1": "6 Sc (2 at 2.64, 2 at 2.69 and 2 at 2.71 Å)", "S2": "6 Sc (2 at 2.57, 2 at 2.60 and 2 at 2.70 Å)"}, "shortest_distances_of_other_pairs_Å": {"Sb–Sb": 3.76}, "lowest_mixture_of_other_formulas": [{"formula": "ScS", "space_group": "P6_3/mmc", "share_of_atoms": 0.6, "formation_energy_eV_per_atom": -2.123, "structure_is_by_analogy": true}, {"formula": "Sc2SbS", "space_group": "Pnma", "share_of_atoms": 0.4, "formation_energy_eV_per_atom": -1.631, "structure_is_from": "OQMD"}], "energy_above_that_mixture_meV_per_atom": 81}, "structure": {"cell": {"a": 3.765, "b": 5.403, "c": 18.924}, "sites": [["Sc", "2a", 0, 0, 0], ["Sc", "4i", 0, 0, 0.1996], ["Sc", "4i", 0, 0, 0.3869], ["Sb", "2d", 0.5, 0, 0.5], ["S", "4j", 0.5, 0, 0.1017], ["S", "4j", 0.5, 0, 0.2947]], "relaxed_in": "r²SCAN", "before_relaxation": {"source": "a calculated one from the Alexandria database", "space_group": "Immm", "cell": {"a": 3.767, "b": 5.4, "c": 19.02}, "sites": [["Sc", "2a", 0, 0, 0], ["Sc", "4i", 0, 0, 0.199], ["Sc", "4i", 0, 0, 0.387], ["Sb", "2d", 0.5, 0, 0.5], ["S", "4j", 0.5, 0, 0.1018], ["S", "4j", 0.5, 0, 0.2943]]}}, "notes_on_the_results": {"notes": ["Through its 4 S, Sc1 shares edges with 4 Sc, and corners with 12 Sc (Sc–S–Sc 93 to 179°). Through its 6 S, Sc2 shares edges with 12 Sc, and corners with 6 Sc (Sc–S–Sc 175 to 179°). Through its 4 S, Sc3 shares edges with 5 Sc, and corners with 10 Sc (Sc–S–Sc 93 to 179°). That count leaves out Sb.", "No lower state came from starting with parallel or opposed spins."]}, "run_times": {"relaxation_and_ground_state": ["The learned potential PET-MAD, first guess at the structure, which DFT may not use (10 atoms): 17 s on 4 vCPUs (Intel Xeon).", "r²SCAN single point, 10 runs (10 atoms): from 12 s (48 k-points, spin-polarised) to 30 s (160 k-points, spin-polarised, light settings) on 4 vCPUs (AMD EPYC), summing to 3.1 min.", "r²SCAN single point, 2 runs (20 atoms, spin-polarised, light settings): 14 s (80 k-points) and 15 s (100 k-points) on 16 vCPUs (AMD EPYC).", "r²SCAN relaxation (10 atoms, 240 k-points, 5 steps): 10 s on 16 vCPUs (AMD EPYC).", "r²SCAN single point with band energies (10 atoms, 288 k-points, bands at 206 k-points): 10 s on 16 vCPUs (AMD EPYC).", "r²SCAN single point with density of states (10 atoms, 120 k-points, 960-point k-mesh for the density of states): 8 s on 16 vCPUs (AMD EPYC).", "r²SCAN+SOC single point with density of states (10 atoms, 120 k-points, 960-point k-mesh for the density of states): 26 s on 16 vCPUs (AMD EPYC).", "Together these used 36 vCPU-minutes."]}}